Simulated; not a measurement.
{"series": "Ru on Sn's site in different crystals", "what_changes": "the host, in order of its band gap", "about": "These values are gathered from the members' own records, and the series may have further members that aren't given here. A pair of members is compared in the methods that have both. The methods disagree on it if two put it in opposite orders, each by more than any stated margin, and it's otherwise too close to tell if one is within that margin. Signs are counted likewise. A percentage is null where the mean size is within the margin. Agreement between methods doesn't show that they're right.", "quantities": [{"quantity": "the donor level, at which it stops being positive, in eV below the conduction-band bottom", "methods_and_checks": ["Each member is one guest atom in a supercell at one k-point, corrected for the cell's size, and usually by a larger cell in r²SCAN, which in narrow gaps has four. With VASP its structures were searched for in PBEsol and relaxed in r²SCAN, with rVV10 where that is named. The hybrids HSE06 and DD-RSH-CAM, in our DFT code, start mainly from those and from each other's, and r²SCAN's levels are set against HSE06's band edges, so the three aren't independent. Spin–orbit coupling is left out. Where an element has several sites, members may be on different ones. A value that isn't settled is left out, and the members' own records have further doubts. On 104 measured levels r²SCAN was 14% of the gap off on average, which passed our mark. It missed on 3d metals on a site and in Ge. On 105 measured levels HSE06 was 13% of the gap off on average, which passed our mark. It missed on 3d metals on a site, on interstitials and in Ge. On 98 measured levels DD-RSH-CAM was 16% of the gap off on average, which passed our mark. It missed on 3d metals on a site, on interstitials, in Ge, on single acceptors, on interstitial hydrogen and on 3d metals. The tests of the method as it's run here weren't blind: the calculation, and our rules for which values count, were refined after results on those cases had been seen, though nothing was fitted to them. In earlier blind tests against measurement, all three passed our mark on hydrogen and missed it on single donors, and r²SCAN passed it on 3d metals and missed it on single acceptors. A level in the gap is never negative, so the tally of signs says nothing here."], "members": [{"member": "SnO (P4/nmm)", "note": "None was found in HSE06 and DD-RSH-CAM. None is counted, though there may be one, in r²SCAN+rVV10."}, {"member": "SnO2 (P4_2/mnm)", "r²SCAN": 1.14, "HSE06": 1.52, "DD-RSH-CAM": 2.0}, {"member": "Zn2SnO4 (P4_122)", "note": "It has no larger supercell.", "r²SCAN": 1.23, "HSE06": 1.59, "DD-RSH-CAM": 2.14}], "agreement": {"margin": 0.05, "all methods": {"on_each_member's_sign": {"agree": 2, "disagree": 0}, "on_each_pair's_order": {"agree": 1, "disagree": 0}}, "HSE06 against r²SCAN": {"on_each_member's_sign": {"agree": 2, "disagree": 0}, "on_each_pair's_order": {"agree": 1, "disagree": 0}, "mean_difference": 0.37, "mean_absolute_difference_as_percent_of_the_mean_size": 31.2, "mean_absolute_difference_in_changes_between_members_as_percent_of_their_mean_size": 22.2}, "DD-RSH-CAM against r²SCAN": {"on_each_member's_sign": {"agree": 2, "disagree": 0}, "on_each_pair's_order": {"agree": 1, "disagree": 0}, "mean_difference": 0.885, "mean_absolute_difference_as_percent_of_the_mean_size": 74.7, "mean_absolute_difference_in_changes_between_members_as_percent_of_their_mean_size": 55.6}}}, {"quantity": "the acceptor level, at which it turns negative, in eV above the valence-band top", "methods_and_checks": ["Each member is one guest atom in a supercell at one k-point, corrected for the cell's size, and usually by a larger cell in r²SCAN, which in narrow gaps has four. With VASP its structures were searched for in PBEsol and relaxed in r²SCAN, with rVV10 where that is named. The hybrids HSE06 and DD-RSH-CAM, in our DFT code, start mainly from those and from each other's, and r²SCAN's levels are set against HSE06's band edges, so the three aren't independent. Spin–orbit coupling is left out. Where an element has several sites, members may be on different ones. A value that isn't settled is left out, and the members' own records have further doubts. On 104 measured levels r²SCAN was 14% of the gap off on average, which passed our mark. It missed on 3d metals on a site and in Ge. On 105 measured levels HSE06 was 13% of the gap off on average, which passed our mark. It missed on 3d metals on a site, on interstitials and in Ge. On 98 measured levels DD-RSH-CAM was 16% of the gap off on average, which passed our mark. It missed on 3d metals on a site, on interstitials, in Ge, on single acceptors, on interstitial hydrogen and on 3d metals. The tests of the method as it's run here weren't blind: the calculation, and our rules for which values count, were refined after results on those cases had been seen, though nothing was fitted to them. In earlier blind tests against measurement, all three passed our mark on hydrogen and missed it on single donors, and r²SCAN passed it on 3d metals and missed it on single acceptors. A level in the gap is never negative, so the tally of signs says nothing here."], "members": [{"member": "SnO (P4/nmm)", "note": "None was found in HSE06 and DD-RSH-CAM. None is counted, though there may be one, in r²SCAN+rVV10."}, {"member": "SnO2 (P4_2/mnm)", "note": "None was found in r²SCAN and HSE06.", "DD-RSH-CAM": 3.88}, {"member": "Zn2SnO4 (P4_122)", "note": "It has no larger supercell.", "r²SCAN": 3.23, "HSE06": 3.06, "DD-RSH-CAM": 4.03}]}, {"quantity": "formation energy from the elements at 0 K, with the Fermi level in mid-gap, in eV", "methods_and_checks": ["The guest comes from its element at 0 K, and any atom that it replaces returns to its own, so no compound limits their chemical potentials. The Fermi level is in the middle of HSE06's gap, and each method has its own lowest charge there. The elements have r²SCAN's structures and magnetic orders in each method, but for weak moments and moves worth under 0.05 eV, and any change that r²SCAN found in a larger supercell is added in each. Unless it's noted otherwise, the r²SCAN and rev-vdW-DF2 values are VASP's, shifted by our DFT code's difference from it on single points in r²SCAN. The HSE06 value comes from the same code and supercells as its levels, with no dispersion forces. The rev-vdW-DF2 value comes from single points in VASP on r²SCAN's structures and spins, at each charge within 0.5 eV of the lowest in r²SCAN. HSE06's and rev-vdW-DF2's formation energies haven't been checked against measurements."], "members": [{"member": "SnO (P4/nmm)", "note": "HSE06's value rests on elemental Ru, and a hybrid is poorly suited to a metal with partly filled d bands.", "r²SCAN+rVV10": 3.21, "HSE06": 2.39, "rev-vdW-DF2": 3.56}, {"member": "SnO2 (P4_2/mnm)", "note": "The charge in mid-gap is +1 in r²SCAN, 0 in HSE06, +1 in rev-vdW-DF2. HSE06's value rests on elemental Ru, and a hybrid is poorly suited to a metal with partly filled d bands.", "r²SCAN": 2.1, "HSE06": 2.06, "rev-vdW-DF2": 2.08}, {"member": "Zn2SnO4 (P4_122)", "note": "HSE06's value rests on elemental Ru, and a hybrid is poorly suited to a metal with partly filled d bands. It has no larger supercell.", "r²SCAN": 1.98, "HSE06": 1.97, "rev-vdW-DF2": 2.06}], "agreement": {"margin": 0.1, "all methods": {"on_each_member's_sign": {"agree": 3, "disagree": 0}, "on_each_pair's_order": {"agree": 2, "disagree": 0, "too_close_to_tell": 1}}, "rev-vdW-DF2 against HSE06": {"on_each_member's_sign": {"agree": 3, "disagree": 0}, "on_each_pair's_order": {"agree": 2, "disagree": 0, "too_close_to_tell": 1}, "mean_difference": 0.427, "mean_absolute_difference_as_percent_of_the_mean_size": 19.9, "mean_absolute_difference_in_changes_between_members_as_percent_of_their_mean_size": 273.8}, "r²SCAN against HSE06": {"on_each_member's_sign": {"agree": 2, "disagree": 0}, "on_each_pair's_order": {"agree": 0, "disagree": 0, "too_close_to_tell": 1}, "mean_difference": 0.025, "mean_absolute_difference_as_percent_of_the_mean_size": 1.2, "mean_absolute_difference_in_changes_between_members_as_percent_of_their_mean_size": null}}}]}